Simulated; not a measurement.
{"formula": "CdFeSnO4", "space_group": "Imma", "property": "electric field gradients and quadrupole couplings", "method": {"name": "r²SCAN+U (U = 2.5 eV on Fe)", "program": "dft", "known_error": "In our tests on 74 crystals, none a known magnet or with a U, 83 quadrupole couplings lay typically 10% from the measured ones, but small ones can be far off, and in four salts with nearly degenerate d orbitals Fe's Mössbauer splittings were mostly 1.6 to 3 times too large."}, "notes": ["The gradients are for atoms at rest. Vzz is the tensor's principal value of largest size. A coupling is the size of eQVzz/h, for the isotope's tabulated quadrupole moment Q (Stone, IAEA, INDC(NDS)-0833, 2021). A site's number counts its element's sites in the structure's order.", "Spin–orbit coupling is left out, which can move the gradients at and beside Sn. In our tests it moved some heavy elements' by next to nothing, and Bi's in Bi₂Se₃ by over half.", "The gradients are those of the magnetic state, whose order, uneven filling of the orbitals or slight distortion can give a site a gradient or an asymmetry that the structure's symmetry forbids. Where it makes a site's atoms differ, the largest is given. An NQR line leaves out the hyperfine field of that order, which would split it.", "The remaining notes are on the crystal's structure and ground state.", "r²SCAN+U can choose the wrong magnetic order, or give one to a crystal that really has none."], "caution": "Some of these results are doubtful; see the notes after them.", "values": {"sites": {"Cd": {"Vzz_1e21_V_per_m2": 1.81, "asymmetry": 0.58}, "Fe": {"Vzz_1e21_V_per_m2": 16.9, "asymmetry": 0.42}, "Sn": {"Vzz_1e21_V_per_m2": -8.89, "asymmetry": 0.92}, "O1": {"Vzz_1e21_V_per_m2": 4.54, "asymmetry": 0.76, "Vzz_axis": "towards a neighbouring Sn", "isotope": "17O", "quadrupole_coupling_size_MHz": 2.81, "highest_NQR_line_MHz": 0.773}, "O2": {"Vzz_1e21_V_per_m2": -4.62, "asymmetry": 0.22, "Vzz_axis": "towards a neighbouring Fe", "isotope": "17O", "quadrupole_coupling_size_MHz": 2.86, "highest_NQR_line_MHz": 0.849}}}, "structure": {"cell": {"a": 6.302, "b": 6.362, "c": 9.108}, "sites": [["Cd", "4e", 0, 0.25, 0.6403], ["Fe", "4c", 0.25, 0.25, 0.25], ["Sn", "4a", 0, 0, 0], ["O", "8h", 0, 0.0302, 0.2235], ["O", "8i", 0.2186, 0.25, 0.0034]], "relaxed_in": "r²SCAN+U (U = 2.5 eV on Fe)", "starting_structure": "a calculated one from the Alexandria database"}, "ground_state": {"method": "r²SCAN+U", "program": "dft", "energy_above_hull_meV_per_atom": 1, "magnetic_order": "antiferromagnetic", "kind_of_order_is_decided_in_this_method": false}, "notes_on_the_results": {"notes": ["By Löwdin's projections, O1's p orbital along the axis of Vzz holds 1.66 electrons, and the two across it 1.79 each on average; O2's p orbital along the axis of Vzz holds 1.81 electrons, and the two across it 1.68 each on average. These counts move charge from anions to cations, so they compare only between sites with like neighbours, and to about 0.03 electron. In our tests an imbalance of under 0.2 electron followed the gradient poorly.", "At Cd, Fe and Sn, a coarser mesh of k-points may change the gradient by up to a quarter, or by 0.04 × 10²¹ V/m² where it is small.", "Where the asymmetry is near 1, Vzz's sign and axis say little.", "The remaining notes are on the crystal's structure and ground state.", "The magnetic order is undecided, since the lowest states are too close to rank with confidence.", "The electrons with a U may settle in several states, and this is the lowest that a search found in this cell.", "The crystal comes out as a metal with its U, which suits insulators: a U favours moments, and an order of charges or orbitals that would open a gap can be missed."]}, "run_times": {"this_property": ["r²SCAN+U single point with electric field gradients, 2 runs (28 atoms, spin-polarised): 44 s (150 k-points) and 67 s (280 k-points) on 16 vCPUs (Intel Xeon).", "r²SCAN+U single point (28 atoms, 240 k-points, spin-polarised): 30 s on 16 vCPUs (AMD EPYC).", "Together these used 38 vCPU-minutes."]}}